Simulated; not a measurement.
{"material": "amorphous Si₅₆Al₃₀P₁₄ oxide", "family": "silicate glasses and oxynitrides", "design": {"base": "Si", "second": "P", "second_percent": 14, "third": "Al", "third_percent": 30, "fourth": null, "fourth_percent": 0, "nitrogen": 0}, "nominal_atomic_percent": {"Al": 10.27, "O": 65.75, "P": 4.79, "Si": 19.18}, "method": "One cell of this glass, which learned potentials quenched from the melt and DFT then relaxed. One cell's values scatter about the glass's. Springs kept the hot anions from pairing. So fast a quench leaves more disorder than a real glass has, and the composition may really crystallise or unmix. VASP then calculated the cells in r²SCAN+rVV10 at one k-point, without spin. A learned potential proposes how the ions follow a strain or a field, and directions in which it slides are pinned. That can leave one cell's modulus a fifth too high. The moduli are Voigt's averages, an upper bound. Neighbours are counted within 1.32 times the cation's usual distance to its three nearest anions, and their means are over the cations. The mean bond length averages each kind of bond's median. The formation energy is from the elements' crystals and molecules, with no correction. The electrons' responses are plain r²SCAN's. The spectrum is of independent electrons on a finer mesh, with the empty bands raised by HSE06's shift. Tauc's line is fitted where α is 30,000 to 200,000 per cm, and no gap is given where it ends well below the cells' lowest transitions. The index is at 633 nm, from ε∞ in a finite field, with that spectrum's dispersion.", "check_against_measurements": {"summary": "Against measurements on dense films and bulk glasses of oxides and oxynitrides, this method's mean error, and its root-mean-square error in a change, were: density 1% low and 5% (45 cases); Young's modulus 18% low and 21% (29 cases); index 1% high and 3% (34 cases); dielectric constant κ 3% low and 37% (76 cases); Tauc gap 13% low and 23% (31 cases, and 1 with no value). Over amorphous materials of all sorts, they were 1% high and 2% for 50 bond lengths, and 1% high and 13% for 53 coordination numbers. No formation energy or thermal conductivity was compared.", "properties": {"density": {"bar": "met", "least_change_taken_as_resolved": "12%"}, "Young's modulus": {"bar": "missed, with an error in a change of 21% (23% among films), against a bar of 11% and 64% for predicting no change", "least_change_taken_as_resolved": "26%"}, "refractive index": {"bar": "missed, with an error in a change of 4.1% among films, against a bar of 3.5% and 19% for predicting no change", "least_change_taken_as_resolved": "7%"}, "dielectric constant κ": {"bar": "missed, with an error in a change of 37% (45% among films), against a bar of 15% and 90% for predicting no change", "least_change_taken_as_resolved": "57%"}, "Tauc gap": {"bar": "missed, with an error in a change of 23%, against a bar of 9% and 39% for predicting no change", "least_change_taken_as_resolved": "26%"}, "mean bond length": {"bar": "missed, with an error in a change of 2.7% among films, against a bar of 2% and 22% for predicting no change", "least_change_taken_as_resolved": "4%"}, "mean coordination number": {"bar": "missed, with an error in a change of 13% (15% among films), against a bar of 10% and 69% for predicting no change", "least_change_taken_as_resolved": "17%"}}}, "atoms_in_the_cell": {"Al": 11, "O": 67, "P": 5, "Si": 19}, "density_g_per_cm3": 2.209, "youngs_modulus_gpa": 61.765, "mean_coordination": 4.029, "mean_bond_length_angstrom": 1.647, "formation_energy_ev_per_atom": -2.92, "bulk_modulus_gpa": 41.588, "shear_modulus_gpa": 24.657, "failures": [], "structure_from_the_learned_potential": {"cubic_cell_side_angstrom": 11.545, "positions_angstrom": {"Al": [[8.579, 11.22, 8.069], [3.599, 0.713, 9.151], [5.065, 4.076, 6.761], [7.678, 3.758, 10.303], [9.013, 1.787, 1.082], [6.037, 11.395, 0.914], [0.024, 3.79, 8.041], [0.475, 0.484, 3.435], [3.984, 9.172, 10.067], [9.239, 8.522, 8.805], [7.322, 7.178, 5.623]], "O": [[10.72, 6.031, 5.198], [10.381, 7.938, 9.949], [2.011, 10.66, 1.038], [10.066, 7.587, 7.175], [3.072, 3.703, 2.267], [4.367, 5.934, 1.435], [5.597, 1.217, 11.373], [8.972, 9.65, 7.364], [3.878, 6.996, 4.398], [11.545, 9.841, 11.274], [6.481, 6.952, 4.127], [8.748, 10.327, 9.633], [1.971, 6.429, 0.593], [7.057, 0.494, 7.828], [0.516, 5.878, 2.787], [5.04, 1.585, 8.804], [5.386, 6.743, 8.862], [11.484, 2.43, 7.012], [3.431, 11.107, 7.899], [9.16, 9.132, 0.401], [1.571, 4.465, 7.624], [6.356, 4.949, 10.34], [1.294, 10.853, 4.366], [1.604, 3.038, 0.297], [6.073, 2.638, 6.832], [6.404, 8.049, 6.974], [7.669, 2.838, 0.303], [4.482, 10.703, 1.456], [3.566, 8.76, 6.489], [6.861, 10.189, 0.06], [5.431, 3.533, 1.293], [9.05, 2.055, 2.793], [10.752, 3.86, 3.685], [9.208, 2.683, 5.526], [5.511, 9.146, 9.114], [4.747, 4.407, 8.48], [1.405, 1.8, 2.791], [3.428, 3.914, 6.097], [2.338, 1.84, 9.514], [3.235, 1.271, 0.959], [8.491, 8.369, 5.111], [10.871, 1.298, 4.618], [10.412, 4.988, 7.68], [3.902, 5.597, 10.469], [11.256, 11.415, 1.976], [10.35, 2.704, 0.472], [3.622, 11.011, 10.669], [7.314, 2.654, 9.007], [9.258, 4.414, 10.265], [9.731, 0.57, 7.178], [11.298, 5.137, 0.27], [5.532, 5.545, 6.007], [10.82, 9.522, 5.335], [1.582, 8.249, 4.879], [3.956, 8.077, 11.392], [7.656, 7.779, 9.112], [11.188, 7.591, 1.009], [1.352, 4.648, 5.03], [0.557, 0.774, 11.072], [0.082, 3.273, 9.828], [2.553, 6.319, 6.47], [6.668, 1.104, 2.005], [5.035, 4.722, 3.616], [8.283, 5.886, 6.32], [8.93, 0.274, 0.264], [2.688, 8.886, 8.981], [1.287, 9.918, 6.899]], "P": [[6.367, 1.832, 8.113], [5.125, 5.372, 9.562], [6.292, 8.0, 8.472], [2.226, 4.812, 6.308], [3.343, 11.305, 0.68]], "Si": [[9.84, 5.999, 6.602], [8.415, 10.404, 11.274], [4.474, 4.489, 2.145], [2.742, 9.692, 7.589], [2.933, 7.633, 5.52], [0.481, 6.236, 1.192], [0.03, 5.16, 4.154], [10.549, 3.946, 11.065], [1.18, 2.165, 10.544], [2.264, 2.467, 1.661], [10.32, 1.686, 6.248], [9.613, 8.82, 6.094], [6.249, 2.224, 0.899], [0.423, 11.102, 0.593], [9.85, 2.572, 4.022], [0.888, 9.667, 5.341], [3.524, 6.599, 0.234], [10.571, 8.551, 11.415], [5.228, 6.067, 4.497]]}}, "structure_relaxed_by_dft": {"cubic_cell_side_angstrom": 11.564, "positions_angstrom": {"Al": [[8.584, 11.231, 8.069], [3.61, 0.712, 9.171], [5.043, 4.079, 6.787], [7.695, 3.752, 10.323], [9.052, 1.793, 1.065], [6.059, 11.414, 0.944], [0.011, 3.786, 8.054], [0.487, 0.478, 3.43], [3.983, 9.196, 10.088], [9.245, 8.545, 8.823], [7.319, 7.204, 5.648]], "O": [[10.707, 6.042, 5.184], [10.401, 7.964, 9.953], [2.026, 10.697, 1.014], [10.077, 7.596, 7.182], [3.093, 3.705, 2.255], [4.38, 5.947, 1.446], [5.606, 1.22, 11.417], [8.979, 9.658, 7.379], [3.859, 6.982, 4.437], [0.009, 9.866, 11.28], [6.464, 6.977, 4.164], [8.756, 10.347, 9.637], [1.984, 6.428, 0.595], [7.073, 0.506, 7.839], [0.51, 5.884, 2.781], [5.062, 1.57, 8.842], [5.416, 6.734, 8.887], [11.485, 2.417, 7.035], [3.445, 11.128, 7.915], [9.192, 9.164, 0.39], [1.557, 4.449, 7.629], [6.365, 4.93, 10.344], [1.289, 10.855, 4.364], [1.602, 3.048, 0.292], [6.057, 2.643, 6.869], [6.403, 8.053, 7.001], [7.694, 2.827, 0.298], [4.486, 10.739, 1.449], [3.558, 8.761, 6.523], [6.882, 10.226, 0.059], [5.469, 3.546, 1.315], [9.091, 2.051, 2.776], [10.791, 3.855, 3.691], [9.232, 2.675, 5.511], [5.502, 9.138, 9.13], [4.73, 4.414, 8.503], [1.415, 1.793, 2.783], [3.419, 3.942, 6.098], [2.352, 1.845, 9.53], [3.237, 1.281, 0.939], [8.491, 8.39, 5.126], [10.908, 1.296, 4.619], [10.428, 4.985, 7.665], [3.929, 5.61, 10.502], [11.286, 11.436, 1.969], [10.382, 2.713, 0.459], [3.639, 11.035, 10.678], [7.326, 2.653, 9.024], [9.277, 4.409, 10.265], [9.728, 0.547, 7.151], [11.324, 5.153, 0.253], [5.528, 5.546, 6.039], [10.835, 9.537, 5.363], [1.566, 8.252, 4.915], [3.961, 8.094, 11.409], [7.662, 7.803, 9.129], [11.225, 7.609, 0.99], [1.34, 4.682, 5.049], [0.559, 0.782, 11.077], [0.084, 3.28, 9.836], [2.53, 6.328, 6.51], [6.693, 1.11, 2.026], [5.044, 4.734, 3.632], [8.282, 5.914, 6.344], [8.969, 0.286, 0.237], [2.677, 8.918, 9.01], [1.294, 9.952, 6.91]], "P": [[6.375, 1.833, 8.141], [5.134, 5.369, 9.582], [6.295, 8.001, 8.497], [2.211, 4.824, 6.327], [3.357, 11.34, 0.664]], "Si": [[9.848, 6.011, 6.604], [8.435, 10.433, 11.283], [4.494, 4.498, 2.154], [2.745, 9.715, 7.612], [2.919, 7.634, 5.556], [0.488, 6.246, 1.183], [0.025, 5.174, 4.153], [10.574, 3.957, 11.073], [1.187, 2.176, 10.553], [2.271, 2.474, 1.653], [10.337, 1.674, 6.243], [9.62, 8.834, 6.106], [6.275, 2.229, 0.917], [0.434, 11.129, 0.579], [9.884, 2.567, 4.012], [0.884, 9.682, 5.358], [3.538, 6.613, 0.243], [10.601, 8.574, 11.422], [5.222, 6.07, 4.529]]}}, "run_times": ["melt and quench on the learned potential PET-MAD-S 1.6, 2 runs (102 atoms): 3,946 to 3,976 s each on 4 vCPUs (Intel Xeon).", "r²SCAN+rVV10 relaxation in VASP, 6 runs (97 to 102 atoms): 335 to 932 s each on 16 vCPUs (AMD EPYC, Intel Xeon).", "r²SCAN response to a field in VASP, 4 runs (97 to 102 atoms): 711 to 1,634 s each on 16 vCPUs (AMD EPYC, Intel Xeon).", "r²SCAN+rVV10 force constants in VASP, 4 runs (97 to 102 atoms): 444 to 642 s each on 16 vCPUs (AMD EPYC, Intel Xeon).", "r²SCAN+rVV10 elastic constants in VASP, 6 runs (97 to 102 atoms): 574 to 1,119 s each on 16 vCPUs (AMD EPYC, Intel Xeon).", "HSE06 levels in VASP, 4 runs (97 to 102 atoms): 93 to 120 s each on 16 vCPUs (AMD EPYC).", "r²SCAN optical spectrum in VASP, 4 runs (97 to 102 atoms): 362 to 633 s each on 16 vCPUs (AMD EPYC, Intel Xeon).", "melt and quench on the learned potential PET-MAD-S 1.6 (with VASP's single points, to correct its pressure), 4 runs (97 to 102 atoms): 5,242 to 6,577 s each on 4 vCPUs (AMD EPYC).", "r²SCAN response to a field in VASP (again, by damped steps, as the Born charges had missed their sum rule) (97 atoms): 1,944 s on 16 vCPUs (AMD EPYC)."]}